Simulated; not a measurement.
{"formula": "SrCuMg30O32", "space_group": "P4/mmm", "property": "band gap", "method": {"name": "HSE06, without phonons or spin–orbit coupling", "program": "dft", "known_error": "In our tests on nine magnetic oxides of copper, HSE06's gap was always wider than the measured one, by 1.4 eV on average."}, "notes": ["Excitations within a partly filled d shell can absorb light far below this gap.", "The remaining notes are on the crystal's structure and ground state.", "r²SCAN can choose the wrong magnetic order, or give one to a crystal that really has none."], "structure": {"cell": {"a": 8.521, "c": 8.443}, "sites": [["Sr", "1a", 0, 0, 0], ["Cu", "1b", 0, 0, 0.5], ["Mg", "1c", 0.5, 0.5, 0], ["Mg", "1d", 0.5, 0.5, 0.5], ["Mg", "2e", 0, 0.5, 0.5], ["Mg", "2f", 0, 0.5, 0], ["Mg", "4j", 0.2552, 0.2552, 0], ["Mg", "4k", 0.2498, 0.2498, 0.5], ["Mg", "8s", 0.2565, 0, 0.2561], ["Mg", "8t", 0.2507, 0.5, 0.2509], ["O", "2g", 0, 0, 0.2744], ["O", "2h", 0.5, 0.5, 0.2506], ["O", "4i", 0, 0.5, 0.2525], ["O", "4l", 0.2698, 0, 0], ["O", "4m", 0.2604, 0, 0.5], ["O", "4n", 0.2538, 0.5, 0], ["O", "4o", 0.2517, 0.5, 0.5], ["O", "8r", 0.2494, 0.2494, 0.2498]], "relaxed_in": "r²SCAN", "starting_structure": "a calculated one from the Materials Project"}, "values": {"band_gap_eV": 3.96, "gap_type": null, "least_direct_gap_eV": null, "sizes_of_the_largest_moments_within_atomic_spheres_μB": {"Cu": 0.74}}, "ground_state": {"method": "r²SCAN", "program": "dft", "energy_above_hull_meV_per_atom": 50, "band_gap_eV": 1.39, "magnetic_order": "antiferromagnetic"}, "notes_on_the_results": {"notes": ["Whether the gap is direct is left open, since the calculated cell, of 128 atoms, is nearly 64 copies of a smaller one, whose bands it folds together."]}, "run_times": {"this_property": ["HSE06 single point with band energies (128 atoms, 4 k-points, bands at 1 k-point, spin-polarised): 1.9 min on 32 vCPUs (Intel Xeon)."]}}